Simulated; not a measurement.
{"formula": "NaBO2", "space_group": "R-3c", "property": "lattice thermal conductivity", "of": {"temperature_K": 300}, "method": {"name": "the phonons' Boltzmann equation with three-phonon, four-phonon and isotope scattering, and wave-like tunnelling between branches, on forces from r²SCAN", "program": "The DFT code, and phono3py 4.13, with our own scripts for the force constants, the four-phonon rates and the isotopes' scattering", "known_error": "In our test of r²SCAN near 300 K on 7 crystals with such strongly damped phonons, it was typically a factor of 1.4 from the measured value, and mostly too low. Our first tests had four-phonon rates from the quartic constants alone. With this record's method, on r²SCAN's or r²SCAN+rVV10's forces from the DFT code, 68 crystals' conductivities near 300 K lay a median of 12% above their measured values, and missed them by a factor of 1.3 on average. Most of those have no molecular ion."}, "notes": ["The crystal is taken as perfectly ordered, and any mixing of its elements on one kind of site, as in a solid solution, would usually lower the conductivity, and greatly if their masses differ widely.", "The conductivity is a mean over directions, for the perfect lattice as it is at 0 K, whether or not that survives to this temperature.", "The force constants were fitted to the forces in 58 randomly displaced supercells, with Born charges found by perturbation theory with r²SCAN.", "The strongest bonds set the cubic forces' share, which says little of a loosely held atom.", "The carriers' medians are weighted by the heat that each mode carries, and that of the free path needn't be the product of the other two. These medians follow whichever modes still carry the heat, so more scattering can raise them.", "Branches are counted from the lowest at each wavevector.", "The phonons' mesh has 189 wavevectors, and a listed mode's share of the heat is that of all its equivalent wavevectors together. The modes nearest Γ also stand for the longer waves that the mesh misses, so their shares, and those of the lowest frequencies, depend on the mesh.", "Tunnelling between branches is in the conductivity, and is left out of the shares of the heat and of the medians.", "An element's sites are numbered in the order in which the structure lists them.", "Wavevectors q are in the reciprocal axes of the conventional cell. After ≡ comes the shortest equivalent one.", "The remaining notes are on the crystal's structure and ground state.", "The gap in r²SCAN is typically 20 to 30% too narrow, by our tests."], "caution": "Some of these results are doubtful; see the notes after them.", "structure": {"cell": {"a": 11.861, "c": 6.346}, "sites": [["Na", "18e", 0.4376, 0, 0.25], ["B", "18e", 0.1213, 0, 0.25], ["O", "18e", 0.2315, 0, 0.25], ["O", "18e", 0.8834, 0, 0.25]], "relaxed_in": "r²SCAN", "starting_structure": "a calculated one from the Materials Project"}, "values": {"conductivity_W_per_m_K": 1.3, "conductivity_by_axis_W_per_m_K": {"a": 1.3, "b": 1.3, "c": 1.2}, "isotopically_pure_conductivity_W_per_m_K": null, "conductivity_in_100_nm_grains_W_per_m_K": 1.2, "conductivity_by_axis_within_one_100_nm_grain_W_per_m_K": {"a": 1.3, "b": 1.3, "c": 1.1}, "frequency_below_which_heat_is_carried_in_100_nm_grains_cm-1": {"50%": 73, "90%": 213}, "percent_of_heat_by_the_lowest_three_branches_in_100_nm_grains": 64, "lattice_thermal_diffusivity_mm2_per_s": 0.52, "isochoric_heat_capacity_MJ_per_m3_K": 2.49, "heat_carriers": {"median_free_path_nm": 3.8, "median_speed_km_per_s": 2.6, "median_lifetime_ps": 1.2, "percent_of_heat_capacity_that_carries_half_the_heat": 1.6}, "frequency_below_which_heat_is_carried_cm-1": {"50%": 72, "90%": 207}, "percent_of_heat_by_frequency_cm-1": {"0 to 100": 69, "100 to 200": 21, "200 to 300": 5, "300 to 400": 0, "400 to 500": 0, "500 to 600": 0, "600 to 700": 1, "over 700": 4}, "percent_of_heat_by_branch": {"1": 27, "2": 25, "3": 15, "4": 4, "5": 4, "6": 2, "7 to 72": 24}, "modes_that_carry_the_most_heat": [{"branch": 1, "at": "q = (1/3, 0, 0)", "equivalent_wavevectors": 6, "frequency_cm-1": 28, "speed_km_per_s": 2.6, "lifetime_ps": 7.4, "percent_of_heat": 6.0}, {"branch": 3, "at": "q = (0, 0, 1/7)", "equivalent_wavevectors": 2, "frequency_cm-1": 35, "speed_km_per_s": 4.5, "lifetime_ps": 7.2, "percent_of_heat": 3.9}, {"branch": 2, "at": "q = (1/3, 0, 0)", "equivalent_wavevectors": 6, "frequency_cm-1": 39, "speed_km_per_s": 3.8, "lifetime_ps": 2.0, "percent_of_heat": 3.5}, {"branch": 1, "at": "q = (0, 0, 1/7)", "equivalent_wavevectors": 2, "frequency_cm-1": 19, "speed_km_per_s": 2.5, "lifetime_ps": 18, "percent_of_heat": 3.2}, {"branch": 2, "at": "q = (0, 0, 1/7)", "equivalent_wavevectors": 2, "frequency_cm-1": 19, "speed_km_per_s": 2.5, "lifetime_ps": 18, "percent_of_heat": 3.2}, {"branch": 3, "at": "q = (1/3, 0, 0)", "equivalent_wavevectors": 6, "frequency_cm-1": 67, "speed_km_per_s": 5.0, "lifetime_ps": 1.1, "percent_of_heat": 3.2}, {"branch": 3, "at": "q = (1/3, 0, 1/7)", "equivalent_wavevectors": 6, "frequency_cm-1": 73, "speed_km_per_s": 4.8, "lifetime_ps": 1.2, "percent_of_heat": 2.5}, {"branch": 2, "at": "q = (0, 1/3, 1/7)", "equivalent_wavevectors": 6, "frequency_cm-1": 43, "speed_km_per_s": 3.5, "lifetime_ps": 2.1, "percent_of_heat": 2.4}], "heat_capacity_weighted_anharmonic_linewidth_percent_of_frequency": 4.8, "cubic_forces_at_classical_thermal_displacements_percent_of_harmonic": 14, "four_phonon_percent_of_heat_carrying_phonons_scattering": 13, "tunnelling_percent_of_conductivity": 34}, "ground_state": {"method": "r²SCAN", "program": "dft", "energy_above_hull_meV_per_atom": 0, "magnetic_order": "none"}, "notes_on_the_results": {"notes": ["The isotopes' scattering is by Tamura's formula, with each atom's density of modes from our own sum over 13,888 wavevectors, in place of phono3py's widths.", "The four-phonon rates are our own sum of the golden rule. Beside the quartic constants, their amplitude has the cubic ones in second order, which cancel much of the quartic term where stiff bonds swing.", "Resonances, which the three-phonon rates already count, are subtracted from the four-phonon ones, and a rate that then falls below zero is set to zero.", "The isotopically pure conductivity isn't given, since it's sensitive to the four-phonon rates. A mode whose rate is set to zero may be left with hardly any scattering but the isotopes'.", "The conductivity along a and b may not be converged, since the mesh of phonons has no more wavevectors along a and b than the coarser one that checks it.", "The conductivity would be 12% higher without four-phonon scattering, and unchanged in the relaxation-time approximation.", "Our own correction for the longest sound waves, which phono3py's mesh samples poorly, gives 9% of the conductivity.", "The grains' walls are taken to scatter every phonon. The conductivity in grains includes 0.44 W/(m K) of tunnelling, which was calculated again with the walls' scattering added to the modes' widths. The values by axis within one grain include tunnelling.", "Tunnelling isn't calculated again for the mean value without four-phonon scattering, but is held at 0.44 W/(m K).", "By the fitted force constants, the lowest optical mode at Γ is 63 cm⁻¹, moving the atoms mostly perpendicular to c, with 83% of its kinetic energy on O (68% on O1 and 15% on O2) and 11% on B; and the lowest mode of the waves that double the cell, at q = (0, 1/2, 1) ≡ (1/2, 1/2, 0), is 63 cm⁻¹, moving the atoms mostly along c, with 56% of its kinetic energy on O (35% on O1 and 21% on O2) and 36% on Na. A mode can be low because its atoms are heavy, so these shares needn't show which atom is held most loosely.", "At 300 K its phonons are strongly damped. Heat then also shifts their frequencies, which is left out, and can change the value by a third or more.", "A separate calculation of its harmonic spectrum, by frozen waves, found no imaginary mode at its own wavevectors."]}, "run_times": {"this_property": ["Drawing of randomly displaced supercells: 2 s on 4 vCPUs (AMD EPYC).", "r²SCAN single point, 44 runs: from 7 s (120 atoms, 2 k-points) to 26 s (120 atoms, 9 k-points) on 16 vCPUs (AMD EPYC), summing to 7.9 min.", "r²SCAN single point, 18 runs: from 10 s (72 atoms, 2 k-points) to 18 s (96 atoms, 2 k-points) on 4 vCPUs (AMD EPYC), summing to 4.4 min.", "r²SCAN DFPT permittivity and Born charges with their ground state (24 atoms, 54 k-points, further k-points of its own for the field's response): 11 s on 16 vCPUs (AMD EPYC).", "phono3py and our own script, phonon Boltzmann transport with three-phonon scattering and randomly sampled four-phonon processes, after a fit of force constants to given forces (24 atoms, 189 three-phonon q-points): 16 min on 16 vCPUs (AMD EPYC).", "Together these used 6.8 vCPU-hours."]}}